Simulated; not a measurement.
{"formula": "KEuAg2Te4", "space_group": "P4mm", "property": "relaxed structure and formation energy", "method": {"name": "r²SCAN+rVV10", "program": "dft"}, "notes": ["A learned potential took the relaxation's first steps, and DFT finished it. No distortion of lower symmetry was looked for, except any that an order of spins or orbitals brings, so the crystal may be unstable against one.", "The values with spin–orbit coupling rest on a further run, with no atom moved and the spins started along c. All the others leave it out.", "The hull is built from a list of measured and predicted phases of these elements, in the same method. Most of those were relaxed by a learned potential and then loosely by DFT, which in a few left the potential's cell as it was.", "In our tests the cohesive energies of 22 transition metals missed by 0.4 eV per atom on average, and a compound carries its elements' errors in proportion.", "The states at the Fermi level are averaged over about 0.1 eV.", "A label such as Te1 counts that element's sites, in the structure's order.", "r²SCAN puts Eu's filled 4f levels too high, which narrows the gap of a compound of divalent Eu or closes it, and its volume can be 5% too small."], "caution": "Some of these results are doubtful; see the notes after them.", "structure": {"cell": {"a": 4.458, "c": 11.588}, "sites": [["K", "1a", 0, 0, 0], ["Ag", "2c", 0.5, 0, 0.2739], ["Eu", "1b", 0.5, 0.5, 0.53], ["Te", "1a", 0, 0, 0.4416], ["Te", "1b", 0.5, 0.5, 0.1244], ["Te", "2c", 0.5, 0, 0.7484]], "relaxed_in": "r²SCAN+rVV10", "before_relaxation": {"source": "a calculated one, made by putting other elements into a structure from the Materials Project or the Crystallography Open Database and relaxing it with the learned potential PET-OMat", "space_group": "P4mm", "cell": {"a": 4.556, "c": 11.672}, "sites": [["K", "1a", 0, 0, 0], ["Ag", "2c", 0.5, 0, 0.2815], ["Eu", "1b", 0.5, 0.5, 0.5309], ["Te", "1a", 0, 0, 0.4465], ["Te", "1b", 0.5, 0.5, 0.1344], ["Te", "2c", 0.5, 0, 0.7432]]}}, "values": {"formation_energy_eV_per_atom": -0.835, "energy_above_hull_meV_per_atom": 0, "cohesive_energy_eV_per_atom": 3.29, "band_gap_eV": 0.0, "states_at_fermi_level_per_eV_per_atom": 0.58, "unenhanced_sommerfeld_coefficient_mJ_per_K2_per_mol_of_atoms": 1.36, "density_g_per_cm3": 6.61, "volume_Å3_per_atom": 28.79, "magnetic_order": "ferromagnetic", "kind_of_order_is_decided_in_this_method": false, "net_moment_μB_per_formula_unit": 6.84, "formation_energy_with_spin_orbit_eV_per_atom": -0.833, "band_gap_with_spin_orbit_eV": 0.0, "states_at_fermi_level_with_spin_orbit_per_eV_per_atom": 0.53, "dimensions_of_bonding": 3, "is_polar": true, "nearest_neighbours_Å": {"Ag–Te": 2.82, "Te–Te": 3.15, "Eu–Te": 3.31, "K–Te": 3.47}, "neighbours": {"K": "8 Te (4 at 3.47 and 4 at 3.67 Å)", "Ag": "4 Te (2 at 2.82 and 2 at 2.96 Å), 4 Ag at 3.15 Å and 2 Eu at 3.71 Å [AgTe₄ tetrahedron, angles 98 to 114°]", "Eu": "8 Te (4 at 3.31 and 4 at 3.37 Å) and 4 Ag at 3.71 Å", "Te1": "4 Ag at 2.96 Å and 4 Eu at 3.31 Å", "Te2": "4 Ag at 2.82 Å and 4 K at 3.47 Å", "Te3": "4 Te at 3.15 Å, 2 Eu at 3.37 Å and 2 K at 3.67 Å"}, "shortest_distances_of_other_pairs_Å": {"K–Ag": 3.88}, "lowest_mixture_of_other_formulas": [{"formula": "K4Ag18Te11", "space_group": "Fm-3m", "share_of_atoms": 0.429, "formation_energy_eV_per_atom": -0.348, "structure_is_from": "the Materials Project"}, {"formula": "KEuTe4", "space_group": "P4/nbm", "share_of_atoms": 0.38, "formation_energy_eV_per_atom": -1.041, "structure_is_by_analogy": true}, {"formula": "Eu2AgTe4", "space_group": "P-4m2", "share_of_atoms": 0.114, "formation_energy_eV_per_atom": -1.173, "structure_is_by_analogy": true}, {"formula": "KEu3Te4", "space_group": "P6_3/mmc", "share_of_atoms": 0.078, "formation_energy_eV_per_atom": -1.764, "structure_is_by_analogy": true}], "energy_above_that_mixture_meV_per_atom": -20}, "notes_on_the_results": {"notes": ["Through its 4 Te, Ag shares edges with 4 Ag and 2 Eu, and corners with 4 Ag (Ag–Te–Ag 98 to 104°) and 4 Eu. Through its 8 Te, Eu shares faces with 4 Eu, edges with 4 Ag, and corners with 8 Ag and 4 Eu. That count leaves out K.", "The formation energy is relative to bcc K, fcc Ag, distorted bcc Eu (antiferromagnetic in r²SCAN+rVV10) and trigonal Te.", "Another structure of this formula, one built by analogy with a form of KBaAg₂Te₄, in space group I4mm, lies 3 meV per atom above the crystal, which counts as a tie, and has nearly the same volume.", "The magnetic order is undecided, since the lowest states are too close to rank with confidence.", "r²SCAN+rVV10 can choose the wrong magnetic order in a metal."], "on_the_method": {"known_error": "On compounds with a large volume per atom in our tests, it missed measured formation enthalpies by 0.06 eV per atom and volumes by 1.7% on average. Its competing phases and elements may have used any of our builds. Put on one zero, their energies agreed within 0.13 meV per atom in nine of ten, but about one magnetic run in fifty ended in another state."}}, "run_times": {"relaxation_and_ground_state": ["r²SCAN+rVV10 single point, 8 runs (spin-polarised): from 11 s (8 atoms, 36 k-points) to 40 s (16 atoms, 32 k-points, light settings) on 4 vCPUs, summing to 3.2 min.", "r²SCAN+rVV10 single point, 9 runs (spin-polarised): from 15 s (16 atoms, 64 k-points, light settings) to 57 s (32 atoms, 49 k-points, light settings) on 16 vCPUs (Intel Xeon), summing to 3.9 min.", "r²SCAN+rVV10 relaxation (8 atoms, 192 k-points, spin-polarised, 6 steps): 28 s on 16 vCPUs (Intel Xeon).", "r²SCAN+rVV10 single point with band energies (8 atoms, 512 k-points, bands at 121 k-points, spin-polarised): 47 s on 16 vCPUs (Intel Xeon).", "r²SCAN+rVV10 single point with density of states (8 atoms, 147 k-points, 1,176-point k-mesh for the density of states, spin-polarised): 19 s on 16 vCPUs (Intel Xeon).", "r²SCAN+rVV10+SOC single point with density of states (8 atoms, 147 k-points, 1,176-point k-mesh for the density of states): 54 s on 16 vCPUs (Intel Xeon).", "Together these used 1.9 vCPU-hours."]}}